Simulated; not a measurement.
{"formula": "Cs3SnSb3", "space_group": "Cm", "property": "plasma frequency and Fermi velocity", "method": {"name": "r²SCAN+rVV10", "program": "The DFT code and BoltzTraP2 26.3.1", "known_error": "In our tests on 28 metals, its plasma frequencies missed the measured ones by 13% in the median and were mostly too high, most of all in the magnets Fe and FeSn, at 1.7 and 2.6 times the measured."}, "notes": ["BoltzTraP2 interpolated the bands from 12128 irreducible k-points. The sums over the Fermi surface are at 300 K, without spin–orbit coupling. The plasma frequency is Drude's, unscreened. All electrons are taken to have one mean free path λ, which isn't calculated. Correlations that make electrons heavier are left out."], "caution": "Some of these results are doubtful; see the notes after them.", "values": {"plasma_frequency_eV": 0.24, "rms_fermi_velocity_1e5_m_per_s": 2.51, "resistivity_times_mean_free_path_1e-16_ohm_m2": null, "lowest_plasma_frequency_eV": 0.13, "highest_plasma_frequency_eV": 0.29, "resistivity_times_mean_free_path_along_best_axis_1e-16_ohm_m2": null, "resistivity_times_mean_free_path_along_worst_axis_1e-16_ohm_m2": null}, "structure": {"cell": {"a": 18.917, "b": 4.376, "c": 7.5, "beta": 97.83}, "sites": [["Cs", "2a", 0, 0, 0], ["Cs", "2a", 0.2918, 0, 0.7432], ["Cs", "2a", 0.5882, 0, 0.5005], ["Sn", "2a", 0.2101, 0, 0.2488], ["Sb", "2a", 0.3655, 0, 0.2462], ["Sb", "2a", 0.6714, 0, 0.0049], ["Sb", "2a", 0.9175, 0, 0.4784]], "relaxed_in": "r²SCAN+rVV10", "starting_structure": "a calculated one, made by putting other elements into a structure from the Materials Project or the Crystallography Open Database and relaxing it with the learned potential PET-OMat"}, "ground_state": {"method": "r²SCAN+rVV10", "program": "dft", "energy_above_hull_meV_per_atom": 28, "magnetic_order": "none"}, "notes_on_the_results": {"notes": ["The plasma frequency is 0.29 eV at 7° from a, 0.26 along b and 0.13 at 7° from the normal to the ab plane, with a root mean square of 0.24. On their own k-mesh, these sums have 0.015 states per eV and atom at the Fermi level.", "The resistivity times λ is 1600 × 10⁻¹⁶ Ω m² at 5° from a, 2100 along b and 6300 at 5° from the normal to the ab plane, with a harmonic mean of 2400. A product of over 999 isn't given as a value, since it is only rough, and the k-mesh's noise can make it far too low.", "These figures aren't quite converged: between the two densest k-meshes that were used, the lowest, the middle and the highest plasma frequency differ by 0.00, 0.01 and 0.02 eV, and their root mean square by 4%.", "A plasma frequency under 0.2 eV may be mostly the k-mesh's noise.", "In this method it has few carriers, whose number rests on a slight overlap of the bands, so these figures are only rough.", "The remaining notes are on the crystal's structure and ground state.", "The ground state's bands, in r²SCAN+rVV10, touch or overlap only slightly, and that functional can close a real gap."]}, "run_times": {"this_property": ["r²SCAN+rVV10 single point with band energies, 15 runs (7 atoms, 80 k-points): from 11 s (bands at 69 k-points) to 2.8 min (bands at 3,032 k-points) on 16 vCPUs, summing to 16 min.", "BoltzTraP2, band interpolation and Boltzmann transport, 4 runs (7 atoms, 2 bands): from 2 s (69 irreducible k-points) to 9 s (1,403 irreducible k-points) on 4 vCPUs (Intel Xeon), summing to 15 s.", "BoltzTraP2, band interpolation and Boltzmann transport, 2 runs (7 atoms, 2 bands): 26 s (4,129 irreducible k-points) and 5.4 min (12,128 irreducible k-points) on 32 vCPUs (AMD EPYC).", "Together these used 7.4 vCPU-hours."]}}